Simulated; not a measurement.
{"formula": "V5IrPt4", "space_group": "P4/mmm", "property": "electric field gradients and quadrupole couplings", "method": {"name": "r²SCAN", "program": "dft", "known_error": "These runs use the DFT code's usual PAW data, as the ground state did."}, "notes": ["The gradients are for atoms at rest. Vzz is the tensor's principal value of largest size. A coupling is the size of eQVzz/h, for the isotope's tabulated quadrupole moment Q (Stone, IAEA, INDC(NDS)-0833, 2021). A site's number counts its element's sites in the structure's order.", "Spin–orbit coupling is left out, which can move the gradients at and beside Ir and Pt. In our tests it moved some heavy elements' by next to nothing, and Bi's in Bi₂Se₃ by over half.", "The gradients are those of the magnetic state, whose order, uneven filling of the orbitals or slight distortion can give a site a gradient or an asymmetry that the structure's symmetry forbids. Where it makes a site's atoms differ, the largest is given. An NQR line leaves out the hyperfine field of that order, which would split it.", "The remaining notes are on the crystal's structure and ground state.", "r²SCAN can give a metal moments that are too large, or that the real one lacks, and can choose the wrong order."], "caution": "Some of these results are doubtful; see the notes after them.", "structure": {"cell": {"a": 2.712, "c": 19.181}, "sites": [["V", "1a", 0, 0, 0], ["V", "2g", 0, 0, 0.2019], ["V", "2g", 0, 0, 0.4047], ["Ir", "1d", 0.5, 0.5, 0.5], ["Pt", "2h", 0.5, 0.5, 0.1012], ["Pt", "2h", 0.5, 0.5, 0.302]], "relaxed_in": "r²SCAN", "starting_structure": "a calculated one from the Alexandria database"}, "values": {"sites": {"V1": {"Vzz_1e21_V_per_m2": 2.08, "asymmetry": 0.0, "isotope": "51V", "quadrupole_coupling_size_MHz": 2.62, "highest_NQR_line_MHz": 0.561}, "V2": {"Vzz_1e21_V_per_m2": 2.57, "asymmetry": 0.0, "isotope": "51V", "quadrupole_coupling_size_MHz": 3.23, "highest_NQR_line_MHz": 0.693}, "V3": {"Vzz_1e21_V_per_m2": 2.78, "asymmetry": 0.0, "isotope": "51V", "quadrupole_coupling_size_MHz": 3.5, "highest_NQR_line_MHz": 0.749}, "Ir": {"Vzz_1e21_V_per_m2": 7.0, "asymmetry": 0.0, "Vzz_axis": "along c", "isotope": "191Ir", "quadrupole_coupling_size_MHz": 138, "highest_NQR_line_MHz": 69.1}, "Pt1": {"Vzz_1e21_V_per_m2": -3.0, "asymmetry": 0.0}, "Pt2": {"Vzz_1e21_V_per_m2": null}}}, "ground_state": {"method": "r²SCAN", "program": "dft", "energy_above_hull_meV_per_atom": 41, "magnetic_order": "antiferromagnetic", "kind_of_order_is_decided_in_this_method": false}, "repeats": [{"of": "a calculation of field gradients", "report": ["It gave no result. The electrons did not reach self-consistency."]}], "notes_on_the_results": {"notes": ["In 10²¹ V/m², Vzz comes out as −0.88 (asymmetry 0.00) at Pt2. That isn't given as a value, since it changes much with the k-points.", "By Löwdin's projections in the DFT code, Ir's d orbitals hold 7.92 electrons, and dxy + dx²−y² − (dxz + dyz)/2 − dz² is −0.01, with z along the axis of Vzz. These counts move charge from anions to cations, so they compare only between sites with like neighbours, and to about 0.03 electron. A positive imbalance makes Vzz more positive, but uneven p orbitals, which aren't counted, often outweigh it.", "The gradient at Pt1 is what is left of large parts that cancel.", "The gradient at Ir is less sure than the known error says.", "At V1, V2, V3 and Pt1, a coarser mesh of k-points may change the gradient by up to a quarter, or by 0.04 × 10²¹ V/m² where it is small.", "We haven't compared a gradient at Pt1 with measurement, so the known error doesn't cover it."]}, "run_times": {"this_property": ["r²SCAN single point with electric field gradients (20 atoms, 676 k-points, spin-polarised): 3.0 min on 16 vCPUs (Intel Xeon).", "r²SCAN single point with electric field gradients on a coarser k-mesh as a check (20 atoms, 324 k-points, spin-polarised): 2.3 min on 4 vCPUs (Intel Xeon).", "r²SCAN single point (20 atoms, 392 k-points, spin-polarised): 65 s on 16 vCPUs (AMD EPYC).", "Together these used 75 vCPU-minutes."]}}